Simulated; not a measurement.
{"material": "amorphous SiO₂/largely crystalline HfO₂ with an oxide layer of Th, at 10.9×10¹⁴ cations/cm²", "family": "thinner and thicker dipole layers between amorphous silica and largely crystalline hafnia", "design": {"dopant": "Th", "codopant": null, "share": 50, "cations": 12}, "added_cations_1e14_per_cm2": {"Th": 10.88}, "method": "Learned potentials made this structure. NEP89 quenched the two films, and PET-MAD relaxed them, and then, with every mass set to 25 u, melted the middle of the stack at 5000 K, held it at 3200 K for 4.5 ps, cooled it to 1400 K in 9 ps and then to 100 K, and relaxed it. r²SCAN at 500 eV (PAW, Γ point, dipole correction) then relaxed it for up to 12 steps, towards 0.12 eV/Å. Atoms tagged 0 stayed where the potentials put them, and those tagged 2 moved as one body. The undoped stacks' and crystalline oxides' values were calculated beforehand in the DFT code, with the same PAW files. A threshold shift is the vacuum step of a blank, which is the same stack with a layer of HfO₂, less this stack's. The blank's layer has as many cations as this one. What HSE06 adds to the blank is taken from a blank with eight. No cell was tested for whether bonds still join the silica to the hafnia.", "check_against_measurements": "At this dose the method failed its check. With La, Al and Y, mean shifts from the blank were 0.37 V off, where predicting no shift gives 0.29, though the three came out in the measured order. From the stack with no layer, which wasn't the check's zero, they were 0.20 V off. The measured values were interpolated or scaled from other doses, and the other elements and quantities are unchecked at this one. No measured shift was compared for Th.", "limits": "There is no silicon channel, gate metal or fixed charge, and the layer was put at the interface by hand. The potentials have no explicit long-range electrostatics. PET-MAD's energies favour large dipoles more than r²SCAN's do, so it probably exaggerates differences between layers. The slab's free faces can set its gap. The melt's height is fixed by an assumed volume for each oxide, which the added thickness mostly repeats.", "note": "This is one small glass. Its step scatters from glass to glass by 0.6 to 1.2 V, depending on the layer, so only the mean of many is a prediction. A state's shares are as the DFT code divides it among the atoms, and another division would give other shares.", "zero_of_the_shifts": "The blank only adds HfO₂ to HfO₂, which should shift nothing, yet its vacuum step lies 0.41 ± 0.05 V from that of the stack with no layer, for an unknown cause. So the zero of these shifts is unsure by about that much, and those from the blank were mostly more negative than the measured ones.", "threshold_shift_of_all_cells_V": {"mean": -0.515, "standard_error": 0.069, "cells": 127, "mean_from_the_stack_with_no_layer": -0.105}, "r2SCAN": {"vacuum_step_hafnia_less_silica_eV": -0.6, "slab_gap_eV": 4.114, "highest_filled_state_shares": {"O": 0.95, "Si": 0.0, "Hf": 0.05, "Th": 0.0}, "lowest_empty_state_shares": {"O": 0.48, "Si": 0.0, "Hf": 0.37, "Th": 0.15}, "threshold_shift_V": -1.445, "largest_force_left_eV_per_angstrom": 0.563, "dopants": {"Th": {"effective_coordination_number": 6.18, "oxygen_bond_angstrom": 2.363, "share_of_its_oxygens_on_Si": 0.33, "share_of_its_oxygens_on_Hf": 0.54}}, "Si_O_Si_bridges": 41, "oxygens_on_one_Si": 14, "O_O_bonds": 0}, "structure_from_the_learned_potentials": {"cell_angstrom": [10.5, 10.5, 31.0], "elements": "O O O O Si O O Si O O O Si O O Si O O Si O O O O O O O O O O Si O Si O Si O O Si O Si O O O O Si O Si O O Si O O Si Si Si O O Si O O O O O Si Si O Si Si O Si Si Si O O O O O O O O O O Hf Hf Hf Hf Hf O Hf O O Hf Hf O O O O O O O O Hf O O O Hf Hf O Hf O O Hf Hf O Hf O O Hf O O O O O O Hf O O Hf Hf Hf O O Hf Hf Hf O Hf O O O O O O O O O O O O O O O O O O O O O Th O O Th Th O O O O Th Th O Th Th O Th Th O Th O O O Th Th", "tags": "010000101011000010001100101101100111011101101010101010001111111000110110212121212221211122121222221122121221111222212111122112112111222211111221111111111111111111111111111111111111", "positions_angstrom": [[1.927, 1.31, 7.433], [0.008, 6.415, 11.806], [3.949, 4.829, 5.662], [0.362, 1.265, 5.312], [1.901, 1.433, 5.8], [4.692, 8.739, 5.178], [8.333, 6.304, 9.429], [2.369, 4.428, 5.792], [5.121, 9.938, 16.342], [0.579, 6.617, 7.236], [1.527, 3.271, 14.441], [7.948, 5.245, 10.62], [9.398, 4.539, 7.013], [5.057, 4.369, 7.863], [8.849, 8.543, 5.858], [2.846, 0.21, 5.286], [4.752, 7.373, 11.832], [0.757, 1.27, 8.55], [10.086, 7.746, 5.136], [2.122, 8.178, 5.657], [9.915, 2.168, 13.287], [4.406, 1.432, 11.734], [7.41, 8.107, 5.225], [7.438, 3.297, 8.238], [5.169, 2.506, 9.492], [5.612, 6.641, 6.472], [4.66, 7.962, 9.355], [7.823, 5.712, 12.162], [5.364, 5.053, 6.432], [2.378, 7.006, 10.469], [4.87, 1.092, 13.279], [6.166, 9.104, 7.296], [8.04, 3.655, 6.761], [3.087, 6.606, 13.701], [0.371, 5.027, 9.363], [8.924, 7.789, 9.013], [9.86, 1.13, 7.745], [0.012, 0.652, 13.168], [6.872, 1.126, 11.089], [0.535, 2.486, 9.581], [2.357, 2.89, 5.238], [8.095, 8.84, 9.886], [0.788, 7.335, 10.785], [6.804, 4.389, 5.951], [0.064, 3.802, 10.403], [1.598, 4.3, 7.248], [5.042, 7.679, 14.543], [5.981, 8.136, 5.988], [9.307, 10.222, 12.702], [1.528, 5.65, 5.037], [5.41, 1.246, 10.442], [9.491, 1.085, 6.158], [6.048, 3.729, 8.965], [8.904, 10.156, 5.706], [3.611, 9.394, 7.484], [0.962, 7.053, 5.718], [0.847, 3.795, 11.82], [3.174, 9.408, 11.146], [10.487, 7.764, 9.458], [1.223, 0.016, 9.513], [6.466, 4.673, 10.211], [1.63, 10.054, 10.99], [4.662, 6.647, 13.299], [8.875, 8.168, 7.432], [4.966, 9.235, 8.375], [0.256, 5.11, 7.751], [3.575, 0.935, 14.295], [0.361, 3.529, 13.366], [3.306, 9.262, 5.884], [3.719, 7.889, 10.662], [5.2, 10.435, 9.462], [8.444, 2.309, 5.938], [2.572, 6.556, 25.901], [2.571, 5.437, 17.577], [2.568, 1.307, 25.904], [3.913, 3.351, 16.434], [6.069, 8.997, 25.959], [1.709, 4.63, 19.852], [4.316, 1.347, 23.949], [4.648, 9.504, 19.453], [9.57, 5.185, 24.429], [4.32, 2.6, 25.533], [0.821, 7.849, 25.531], [7.877, 6.338, 21.662], [7.818, 7.85, 25.531], [5.901, 2.125, 14.009], [4.244, 10.028, 21.37], [3.6, 1.094, 17.643], [7.819, 1.349, 23.949], [0.82, 2.599, 25.532], [0.872, 5.253, 21.653], [2.57, 8.997, 25.963], [2.379, 10.191, 22.062], [0.821, 4.071, 24.143], [0.816, 1.348, 23.947], [2.57, 3.748, 25.961], [9.568, 6.554, 25.901], [7.817, 6.599, 23.946], [0.036, 7.06, 17.087], [6.239, 1.863, 20.424], [6.068, 6.556, 25.901], [9.57, 3.745, 25.954], [2.695, 5.158, 22.362], [2.572, 10.435, 24.434], [8.936, 0.652, 18.33], [6.069, 1.307, 25.904], [6.069, 5.186, 24.43], [4.251, 7.614, 17.278], [9.147, 7.994, 21.733], [7.853, 9.503, 21.211], [4.321, 6.185, 21.873], [7.819, 9.322, 24.143], [6.07, 10.436, 24.434], [9.57, 8.994, 25.955], [6.07, 3.747, 25.958], [9.393, 2.052, 21.986], [4.317, 6.597, 23.944], [7.278, 7.457, 17.538], [4.294, 1.56, 20.672], [7.934, 5.952, 15.23], [7.283, 0.363, 19.725], [4.319, 4.07, 24.144], [4.319, 7.848, 25.531], [6.644, 7.94, 21.052], [8.96, 2.726, 18.138], [7.82, 2.6, 25.532], [3.613, 9.525, 17.741], [0.094, 3.249, 19.258], [4.32, 9.32, 24.145], [10.007, 5.132, 18.744], [1.165, 6.44, 18.578], [0.408, 8.895, 16.405], [9.571, 10.435, 24.432], [0.823, 9.322, 24.145], [2.57, 5.185, 24.431], [7.819, 4.072, 24.142], [5.854, 2.702, 18.67], [9.159, 8.756, 15.493], [7.725, 2.774, 21.374], [3.904, 7.983, 21.359], [4.43, 5.36, 20.028], [9.57, 1.303, 25.904], [0.819, 6.596, 23.947], [0.287, 3.332, 21.375], [7.208, 3.467, 15.954], [0.086, 0.246, 17.265], [5.368, 5.252, 13.706], [0.914, 6.972, 20.602], [7.495, 5.766, 19.755], [8.966, 3.944, 10.655], [6.135, 5.452, 22.318], [7.628, 8.127, 13.461], [5.629, 5.291, 17.487], [1.519, 2.706, 18.036], [5.472, 10.072, 13.252], [9.315, 9.448, 19.605], [7.381, 9.585, 11.817], [1.768, 8.562, 18.547], [9.985, 1.414, 20.126], [0.587, 9.167, 20.939], [7.392, 4.107, 13.867], [7.574, 0.346, 16.867], [0.772, 0.215, 14.527], [6.134, 10.484, 22.104], [1.059, 8.02, 14.618], [9.564, 6.993, 13.791], [8.017, 5.118, 17.478], [9.781, 4.612, 13.907], [5.743, 1.696, 16.491], [2.913, 9.072, 14.026], [2.384, 9.663, 16.094], [5.652, 7.135, 19.042], [3.594, 3.512, 18.826], [0.858, 8.768, 11.612], [1.97, 1.683, 15.995], [9.464, 5.271, 22.308], [9.431, 0.026, 22.253], [1.32, 0.67, 12.109], [4.039, 5.654, 15.983], [6.945, 8.671, 15.684]]}, "structure_after_r2SCAN": {"cell_angstrom": [10.5, 10.5, 31.0], "elements": "O O O O Si O O Si O O O Si O O Si O O Si O O O O O O O O O O Si O Si O Si O O Si O Si O O O O Si O Si O O Si O O Si Si Si O O Si O O O O O Si Si O Si Si O Si Si Si O O O O O O O O O O Hf Hf Hf Hf Hf O Hf O O Hf Hf O O O O O O O O Hf O O O Hf Hf O Hf O O Hf Hf O Hf O O Hf O O O O O O Hf O O Hf Hf Hf O O Hf Hf Hf O Hf O O O O O O O O O O O O O O O O O O O O O Th O O Th Th O O O O Th Th O Th Th O Th Th O Th O O O Th Th", "tags": "010000101011000010001100101101100111011101101010101010001111111000110110212121212221211122121222221122121221111222212111122112112111222211111221111111111111111111111111111111111111", "positions_angstrom": [[1.927, 1.31, 7.433], [-0.067, 6.423, 11.807], [3.949, 4.829, 5.662], [0.362, 1.265, 5.312], [1.901, 1.433, 5.8], [4.692, 8.739, 5.178], [8.281, 6.203, 9.34], [2.369, 4.428, 5.792], [4.76, 9.839, 16.235], [0.579, 6.617, 7.236], [1.483, 3.568, 14.501], [7.89, 5.175, 10.552], [9.398, 4.539, 7.013], [5.057, 4.369, 7.863], [8.849, 8.543, 5.858], [2.846, 0.21, 5.286], [4.6, 7.18, 11.619], [0.757, 1.27, 8.55], [10.086, 7.746, 5.136], [2.122, 8.178, 5.657], [10.146, 2.048, 13.471], [4.206, 1.271, 11.65], [7.41, 8.107, 5.225], [7.438, 3.297, 8.238], [5.049, 2.46, 9.401], [5.612, 6.641, 6.472], [4.638, 7.889, 9.222], [7.709, 5.676, 12.072], [5.364, 5.053, 6.432], [2.242, 6.982, 10.268], [4.589, 0.949, 13.233], [6.166, 9.104, 7.296], [8.04, 3.655, 6.761], [2.704, 6.48, 13.316], [0.356, 5.03, 9.364], [8.791, 7.74, 8.994], [9.86, 1.13, 7.745], [0.006, 0.58, 12.852], [6.732, 1.318, 11.122], [0.554, 2.482, 9.584], [2.357, 2.89, 5.238], [7.78, 8.706, 9.751], [0.705, 7.331, 10.779], [6.804, 4.389, 5.951], [0.038, 3.793, 10.391], [1.598, 4.3, 7.248], [4.662, 7.596, 14.248], [5.981, 8.136, 5.988], [9.248, 10.475, 12.076], [1.528, 5.65, 5.037], [5.294, 1.262, 10.425], [9.491, 1.085, 6.158], [6.011, 3.659, 8.938], [8.904, 10.156, 5.706], [3.611, 9.394, 7.484], [0.962, 7.053, 5.718], [0.77, 3.795, 11.833], [3.18, 9.342, 10.903], [10.316, 7.839, 9.539], [1.16, -0.06, 9.418], [6.408, 4.553, 10.219], [1.673, 10.021, 10.873], [4.309, 6.52, 13.076], [8.875, 8.168, 7.432], [4.966, 9.235, 8.375], [0.256, 5.11, 7.751], [3.243, 0.64, 14.124], [0.295, 3.572, 13.392], [3.306, 9.262, 5.884], [3.628, 7.796, 10.471], [5.258, 10.388, 9.492], [8.444, 2.309, 5.938], [1.862, 6.051, 25.63], [2.009, 5.091, 17.423], [1.858, 0.802, 25.633], [3.452, 3.023, 16.287], [5.36, 8.491, 25.689], [1.093, 4.122, 19.663], [3.607, 0.841, 23.679], [3.961, 9.13, 19.263], [8.861, 4.68, 24.159], [3.61, 2.094, 25.263], [0.111, 7.343, 25.26], [7.162, 5.844, 21.353], [7.109, 7.344, 25.26], [5.407, 2.167, 13.959], [3.54, 9.628, 21.169], [2.992, 0.9, 17.475], [7.109, 0.844, 23.678], [0.11, 2.093, 25.261], [0.172, 4.726, 21.456], [1.861, 8.492, 25.692], [1.673, 9.786, 21.831], [0.112, 3.565, 23.872], [0.106, 0.842, 23.677], [1.861, 3.243, 25.69], [8.859, 6.048, 25.631], [7.107, 6.093, 23.676], [-0.75, 6.436, 16.988], [5.633, 1.368, 20.246], [5.358, 6.05, 25.631], [8.86, 3.239, 25.684], [2.033, 4.709, 22.105], [1.863, 9.93, 24.164], [8.38, 0.19, 18.09], [5.36, 0.801, 25.633], [5.36, 4.68, 24.16], [3.496, 7.39, 16.89], [8.42, 7.476, 21.417], [7.164, 8.985, 20.866], [3.62, 5.798, 21.604], [7.11, 8.817, 23.873], [5.36, 9.93, 24.163], [8.861, 8.488, 25.684], [5.361, 3.242, 25.687], [8.817, 1.497, 21.743], [3.608, 6.091, 23.674], [6.619, 7.304, 17.284], [3.646, 1.193, 20.439], [7.445, 5.88, 14.904], [6.625, -0.082, 19.386], [3.61, 3.564, 23.873], [3.61, 7.342, 25.261], [5.894, 7.456, 20.785], [8.342, 2.202, 17.993], [7.111, 2.094, 25.261], [3.296, 9.386, 17.422], [-0.539, 2.73, 19.037], [3.61, 8.815, 23.874], [9.342, 4.632, 18.74], [0.506, 5.889, 18.46], [-0.015, 8.449, 16.559], [8.862, 9.93, 24.161], [0.114, 8.816, 23.874], [1.861, 4.679, 24.16], [7.11, 3.566, 23.872], [5.262, 2.37, 18.556], [8.809, 8.396, 15.506], [7.168, 2.251, 21.124], [3.159, 7.601, 21.139], [3.771, 5.029, 19.744], [8.86, 0.798, 25.633], [0.109, 6.091, 23.676], [-0.326, 2.801, 21.151], [6.933, 3.38, 15.769], [-0.426, -0.137, 17.108], [4.93, 5.093, 13.479], [0.268, 6.443, 20.459], [6.815, 5.429, 19.385], [8.934, 3.901, 10.608], [5.42, 4.971, 22.04], [7.593, 8.228, 13.236], [5.03, 5.112, 17.043], [0.881, 2.412, 17.69], [5.553, 10.132, 13.297], [8.642, 8.931, 19.323], [7.235, 9.661, 11.644], [0.872, 8.003, 18.455], [9.456, 0.851, 19.899], [-0.079, 8.643, 20.682], [6.974, 4.047, 13.682], [7.17, 0.136, 16.451], [0.545, -0.258, 14.131], [5.478, 10.055, 21.799], [0.796, 7.477, 14.878], [9.288, 6.802, 13.764], [7.628, 5.174, 17.231], [9.518, 4.467, 13.839], [5.469, 1.679, 16.363], [2.374, 8.741, 13.991], [1.817, 9.492, 16.067], [4.911, 6.744, 18.66], [2.982, 3.086, 18.702], [0.946, 8.749, 11.644], [1.521, 1.44, 15.773], [8.739, 4.764, 22.04], [8.72, -0.522, 21.978], [1.358, 0.726, 11.893], [3.288, 5.235, 15.669], [6.551, 8.564, 15.351]]}, "run_times": ["melt and quench of 2 cells with the learned potential PET-MAD, 64 runs (180 atoms): 2,198 to 5,347 s each on 4 vCPUs (AMD EPYC, Intel Xeon).", "r²SCAN relaxation, 127 runs (180 atoms): 214 to 1,680 s each on 16 vCPUs (AMD EPYC, Intel Xeon).", "HSE06 single point, 4 runs (180 atoms): 546 to 1,137 s each on 16 vCPUs (AMD EPYC, Intel Xeon)."]}